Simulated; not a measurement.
{"series": "The ions of Cu(nacnac)L (L neutral), in the gas", "what_changes": "the ligand L", "about": "These values are gathered from the members' own records, and the series may have further members that aren't given here. A pair of members is compared in the methods that have both. The methods disagree on it if two put it in opposite orders, each by more than any stated margin, and it's otherwise too close to tell if one is within that margin. Signs are counted likewise. A percentage is null where the mean size is within the margin. Agreement between methods doesn't show that they're right.", "quantities": [{"quantity": "the vertical ionisation energy, in eV", "methods_and_checks": ["Single points in PySCF, in a triple-zeta basis with diffuse functions (quadruple zeta for CCSD(T)), on ωB97X-D3(BJ) structures, with a shared spin–orbit shift and, unless the value is vertical, zero-point energy. A member may never have been made. The check that follows covers only the members that are marked as within it. On 24 measured vertical ionisation energies of transition metals' compounds (d⁰ and d¹⁰ halides and oxides, metallocenes and two carbonyls), ωB97M-V is off by a mean of 0.22 eV (2.3%), which passes the limit of 5% that was set beforehand, as do its trends."], "members": [{"member": "Cu(nacnac)(C2H4) (L = C2H4, ethylene)", "note": "In the reference determinant of B2GP-PLYP-D3(BJ), Cu(nacnac)(C2H4)⁺ at the neutral's structure is a mixture of spins (⟨S²⟩ is 0.94, against 0.75 for a pure doublet), which makes B2GP-PLYP-D3(BJ) less sure.", "ωB97M-V": 6.57, "PBE0-D3(BJ)": 6.51, "r²SCAN-D4": 6.48, "B2GP-PLYP-D3(BJ)": 6.78}, {"member": "Cu(nacnac)(CO) (L = CO, carbonyl)", "note": "In the reference determinant of B2GP-PLYP-D3(BJ), Cu(nacnac)(CO)⁺ at the neutral's structure is a mixture of spins (⟨S²⟩ is 0.94, against 0.75 for a pure doublet), which makes B2GP-PLYP-D3(BJ) less sure.", "ωB97M-V": 6.74, "PBE0-D3(BJ)": 6.72, "r²SCAN-D4": 6.76, "B2GP-PLYP-D3(BJ)": 7.0}, {"member": "Cu(nacnac)(N2) (L = N2, dinitrogen)", "note": "In the reference determinant of B2GP-PLYP-D3(BJ), Cu(nacnac)(N2)⁺ at the neutral's structure is a mixture of spins (⟨S²⟩ is 0.94, against 0.75 for a pure doublet), which makes B2GP-PLYP-D3(BJ) less sure.", "ωB97M-V": 6.61, "PBE0-D3(BJ)": 6.59, "r²SCAN-D4": 6.64, "B2GP-PLYP-D3(BJ)": 6.84}, {"member": "Cu(nacnac)(CNMe) (L = CNMe, methyl isocyanide)", "note": "In the reference determinant of B2GP-PLYP-D3(BJ), Cu(nacnac)(CNMe)⁺ at the neutral's structure is a mixture of spins (⟨S²⟩ is 0.95, against 0.75 for a pure doublet), which makes B2GP-PLYP-D3(BJ) less sure.", "ωB97M-V": 6.15, "PBE0-D3(BJ)": 6.1, "r²SCAN-D4": 6.11, "B2GP-PLYP-D3(BJ)": 6.37}, {"member": "Cu(nacnac)(PF3) (L = PF3, trifluorophosphine)", "note": "In the reference determinant of B2GP-PLYP-D3(BJ), Cu(nacnac)(PF3)⁺ at the neutral's structure is a mixture of spins (⟨S²⟩ is 0.94, against 0.75 for a pure doublet), which makes B2GP-PLYP-D3(BJ) less sure.", "ωB97M-V": 6.84, "PBE0-D3(BJ)": 6.79, "r²SCAN-D4": 6.79, "B2GP-PLYP-D3(BJ)": 7.07}, {"member": "Cu(nacnac)(PH3) (L = PH3, phosphine)", "note": "In the reference determinant of B2GP-PLYP-D3(BJ), Cu(nacnac)(PH3)⁺ at the neutral's structure is a mixture of spins (⟨S²⟩ is 0.94, against 0.75 for a pure doublet), which makes B2GP-PLYP-D3(BJ) less sure.", "ωB97M-V": 6.39, "PBE0-D3(BJ)": 6.32, "r²SCAN-D4": 6.32, "B2GP-PLYP-D3(BJ)": 6.59}, {"member": "Cu(nacnac)(NH3) (L = NH3, ammine)", "note": "In the reference determinant of B2GP-PLYP-D3(BJ), Cu(nacnac)(NH3)⁺ at the neutral's structure is a mixture of spins (⟨S²⟩ is 0.95, against 0.75 for a pure doublet), which makes B2GP-PLYP-D3(BJ) less sure.", "ωB97M-V": 6.08, "PBE0-D3(BJ)": 5.98, "r²SCAN-D4": 5.89, "B2GP-PLYP-D3(BJ)": 6.25}, {"member": "Cu(nacnac)(NCMe) (L = NCMe, acetonitrile)", "note": "Cu(nacnac)(NCMe) has 1 further Cu–C contact at a bonding distance (1.99 Å). In the reference determinant of B2GP-PLYP-D3(BJ), Cu(nacnac)(NCMe)⁺ at the neutral's structure is a mixture of spins (⟨S²⟩ is 0.94, against 0.75 for a pure doublet), which makes B2GP-PLYP-D3(BJ) less sure.", "ωB97M-V": 6.51, "PBE0-D3(BJ)": 6.45, "r²SCAN-D4": 6.41, "B2GP-PLYP-D3(BJ)": 6.73}, {"member": "Cu(nacnac)(OH2) (L = OH2, aqua)", "note": "In the reference determinant of B2GP-PLYP-D3(BJ), Cu(nacnac)(OH2)⁺ at the neutral's structure is a mixture of spins (⟨S²⟩ is 0.95, against 0.75 for a pure doublet), which makes B2GP-PLYP-D3(BJ) less sure.", "ωB97M-V": 6.27, "PBE0-D3(BJ)": 6.17, "r²SCAN-D4": 6.05, "B2GP-PLYP-D3(BJ)": 6.44}, {"member": "Cu(nacnac)(SMe2) (L = SMe2, dimethyl sulfide)", "note": "In the reference determinant of B2GP-PLYP-D3(BJ), Cu(nacnac)(SMe2)⁺ at the neutral's structure is a mixture of spins (⟨S²⟩ is 0.95, against 0.75 for a pure doublet), which makes B2GP-PLYP-D3(BJ) less sure.", "ωB97M-V": 6.22, "PBE0-D3(BJ)": 6.12, "r²SCAN-D4": 6.07, "B2GP-PLYP-D3(BJ)": 6.4}], "agreement": {"margin": 0.05, "all methods": {"on_each_member's_sign": {"agree": 10, "disagree": 0}, "on_each_pair's_order": {"agree": 39, "disagree": 1, "too_close_to_tell": 5}}, "PBE0-D3(BJ) against ωB97M-V": {"on_each_member's_sign": {"agree": 10, "disagree": 0}, "on_each_pair's_order": {"agree": 42, "disagree": 0, "too_close_to_tell": 3}, "mean_difference": -0.063, "mean_absolute_difference_as_percent_of_the_mean_size": 1.0, "mean_absolute_difference_in_changes_between_members_as_percent_of_their_mean_size": 11.4}, "r²SCAN-D4 against ωB97M-V": {"on_each_member's_sign": {"agree": 10, "disagree": 0}, "on_each_pair's_order": {"agree": 40, "disagree": 1, "too_close_to_tell": 4}, "mean_difference": -0.086, "mean_absolute_difference_as_percent_of_the_mean_size": 1.5, "mean_absolute_difference_in_changes_between_members_as_percent_of_their_mean_size": 31.9}, "B2GP-PLYP-D3(BJ) against ωB97M-V": {"on_each_member's_sign": {"agree": 10, "disagree": 0}, "on_each_pair's_order": {"agree": 41, "disagree": 0, "too_close_to_tell": 4}, "mean_difference": 0.209, "mean_absolute_difference_as_percent_of_the_mean_size": 3.2, "mean_absolute_difference_in_changes_between_members_as_percent_of_their_mean_size": 11.1}}}, {"quantity": "the adiabatic ionisation energy, in eV", "methods_and_checks": ["Single points in PySCF, in a triple-zeta basis with diffuse functions (quadruple zeta for CCSD(T)), on ωB97X-D3(BJ) structures, with a shared spin–orbit shift and, unless the value is vertical, zero-point energy. A member may never have been made. Each ion has the lowest form that any start reached. Other isomers weren't searched for, and may lie lower. The check that follows covers only the members that are marked as within it. On 23 measured adiabatic ionisation energies of transition metals' compounds (small oxides, carbonyls, Cp compounds and three monofluorides), ωB97M-V is off by a mean of 0.22 eV (2.9%), which passes the limit of 5% that was set beforehand, as do its trends."], "members": [{"member": "Cu(nacnac)(C2H4) (L = C2H4, ethylene)", "note": "In the reference determinant of B2GP-PLYP-D3(BJ), Cu(nacnac)(C2H4)⁺ is a mixture of spins (⟨S²⟩ is 0.91, against 0.75 for a pure doublet), which makes B2GP-PLYP-D3(BJ) less sure.", "ωB97M-V": 6.43, "PBE0-D3(BJ)": 6.42, "r²SCAN-D4": 6.44, "B2GP-PLYP-D3(BJ)": 6.68}, {"member": "Cu(nacnac)(CO) (L = CO, carbonyl)", "note": "In the reference determinant of B2GP-PLYP-D3(BJ), Cu(nacnac)(CO)⁺ is a mixture of spins (⟨S²⟩ is 0.91, against 0.75 for a pure doublet), which makes B2GP-PLYP-D3(BJ) less sure.", "ωB97M-V": 6.59, "PBE0-D3(BJ)": 6.62, "r²SCAN-D4": 6.73, "B2GP-PLYP-D3(BJ)": 6.9}, {"member": "Cu(nacnac)(N2) (L = N2, dinitrogen)", "note": "In the reference determinant of B2GP-PLYP-D3(BJ), Cu(nacnac)(N2)⁺ is a mixture of spins (⟨S²⟩ is 0.91, against 0.75 for a pure doublet), which makes B2GP-PLYP-D3(BJ) less sure.", "ωB97M-V": 6.47, "PBE0-D3(BJ)": 6.51, "r²SCAN-D4": 6.62, "B2GP-PLYP-D3(BJ)": 6.75}, {"member": "Cu(nacnac)(CNMe) (L = CNMe, methyl isocyanide)", "note": "In the reference determinant of B2GP-PLYP-D3(BJ), Cu(nacnac)(CNMe)⁺ is a mixture of spins (⟨S²⟩ is 0.92, against 0.75 for a pure doublet), which makes B2GP-PLYP-D3(BJ) less sure.", "ωB97M-V": 6.02, "PBE0-D3(BJ)": 6.02, "r²SCAN-D4": 6.1, "B2GP-PLYP-D3(BJ)": 6.29}, {"member": "Cu(nacnac)(PF3) (L = PF3, trifluorophosphine)", "note": "In the reference determinant of B2GP-PLYP-D3(BJ), Cu(nacnac)(PF3)⁺ is a mixture of spins (⟨S²⟩ is 0.91, against 0.75 for a pure doublet), which makes B2GP-PLYP-D3(BJ) less sure.", "ωB97M-V": 6.66, "PBE0-D3(BJ)": 6.64, "r²SCAN-D4": 6.71, "B2GP-PLYP-D3(BJ)": 6.92}, {"member": "Cu(nacnac)(PH3) (L = PH3, phosphine)", "note": "In the reference determinant of B2GP-PLYP-D3(BJ), Cu(nacnac)(PH3)⁺ is a mixture of spins (⟨S²⟩ is 0.91, against 0.75 for a pure doublet), which makes B2GP-PLYP-D3(BJ) less sure.", "ωB97M-V": 6.25, "PBE0-D3(BJ)": 6.22, "r²SCAN-D4": 6.27, "B2GP-PLYP-D3(BJ)": 6.48}, {"member": "Cu(nacnac)(NH3) (L = NH3, ammine)", "note": "In the reference determinant of B2GP-PLYP-D3(BJ), Cu(nacnac)(NH3)⁺ is a mixture of spins (⟨S²⟩ is 0.92, against 0.75 for a pure doublet), which makes B2GP-PLYP-D3(BJ) less sure.", "ωB97M-V": 5.96, "PBE0-D3(BJ)": 5.9, "r²SCAN-D4": 5.84, "B2GP-PLYP-D3(BJ)": 6.14}, {"member": "Cu(nacnac)(NCMe) (L = NCMe, acetonitrile)", "note": "Cu(nacnac)(NCMe) has 1 further Cu–C contact at a bonding distance (1.99 Å). Cu(nacnac)(NCMe)⁺ has 1 stretched or broken Cu–C bond (3.05 Å). So this value isn't comparable with an intact ion's. In the reference determinant of B2GP-PLYP-D3(BJ), Cu(nacnac)(NCMe)⁺ is a mixture of spins (⟨S²⟩ is 0.92, against 0.75 for a pure doublet), which makes B2GP-PLYP-D3(BJ) less sure.", "ωB97M-V": 5.91, "PBE0-D3(BJ)": 5.94, "r²SCAN-D4": 6.08, "B2GP-PLYP-D3(BJ)": 6.24}, {"member": "Cu(nacnac)(OH2) (L = OH2, aqua)", "note": "In the reference determinant of B2GP-PLYP-D3(BJ), Cu(nacnac)(OH2)⁺ is a mixture of spins (⟨S²⟩ is 0.92, against 0.75 for a pure doublet), which makes B2GP-PLYP-D3(BJ) less sure. Cu(nacnac)(OH2)⁺ keeps 1 imaginary mode, of up to 83i cm⁻¹, which pushing the atoms that way didn't remove.", "ωB97M-V": 6.06, "PBE0-D3(BJ)": 6.01, "r²SCAN-D4": 5.96, "B2GP-PLYP-D3(BJ)": 6.23}, {"member": "Cu(nacnac)(SMe2) (L = SMe2, dimethyl sulfide)", "note": "In the reference determinant of B2GP-PLYP-D3(BJ), Cu(nacnac)(SMe2)⁺ is a mixture of spins (⟨S²⟩ is 0.92, against 0.75 for a pure doublet), which makes B2GP-PLYP-D3(BJ) less sure.", "ωB97M-V": 6.07, "PBE0-D3(BJ)": 6.0, "r²SCAN-D4": 5.97, "B2GP-PLYP-D3(BJ)": 6.26}], "agreement": {"margin": 0.05, "all methods": {"on_each_member's_sign": {"agree": 10, "disagree": 0}, "on_each_pair's_order": {"agree": 36, "disagree": 2, "too_close_to_tell": 7}}, "PBE0-D3(BJ) against ωB97M-V": {"on_each_member's_sign": {"agree": 10, "disagree": 0}, "on_each_pair's_order": {"agree": 39, "disagree": 0, "too_close_to_tell": 6}, "mean_difference": -0.014, "mean_absolute_difference_as_percent_of_the_mean_size": 0.5, "mean_absolute_difference_in_changes_between_members_as_percent_of_their_mean_size": 14.4}, "r²SCAN-D4 against ωB97M-V": {"on_each_member's_sign": {"agree": 10, "disagree": 0}, "on_each_pair's_order": {"agree": 36, "disagree": 2, "too_close_to_tell": 7}, "mean_difference": 0.03, "mean_absolute_difference_as_percent_of_the_mean_size": 1.5, "mean_absolute_difference_in_changes_between_members_as_percent_of_their_mean_size": 39.5}, "B2GP-PLYP-D3(BJ) against ωB97M-V": {"on_each_member's_sign": {"agree": 10, "disagree": 0}, "on_each_pair's_order": {"agree": 36, "disagree": 0, "too_close_to_tell": 9}, "mean_difference": 0.247, "mean_absolute_difference_as_percent_of_the_mean_size": 4.0, "mean_absolute_difference_in_changes_between_members_as_percent_of_their_mean_size": 19.9}}}, {"quantity": "the adiabatic electron affinity, in eV"}, {"quantity": "the peak of the total cross section for ionisation by electrons, in Å²", "methods_and_checks": ["The binary-encounter-Bethe (BEB) model, on PySCF's Hartree–Fock orbitals with its threshold moved to DFT's ionisation energy, or on G₀W₀'s levels from ωB97X-D3(BJ). Both have core potentials beyond Ne. On 1 measured peak cross section of a transition metal's compound, BEB on Hartree–Fock's levels is off by 0.30 Å² (2.0%), but that is too few to judge."], "members": [{"member": "Cu(nacnac)(C2H4) (L = C2H4, ethylene)", "BEB on Hartree–Fock's levels": 27.9, "BEB on G₀W₀'s levels": 33.1}, {"member": "Cu(nacnac)(CO) (L = CO, carbonyl)", "BEB on Hartree–Fock's levels": 25.6, "BEB on G₀W₀'s levels": 30.1}, {"member": "Cu(nacnac)(N2) (L = N2, dinitrogen)", "BEB on Hartree–Fock's levels": 26.1, "BEB on G₀W₀'s levels": 30.9}, {"member": "Cu(nacnac)(CNMe) (L = CNMe, methyl isocyanide)", "BEB on Hartree–Fock's levels": 30.0, "BEB on G₀W₀'s levels": 36.0}, {"member": "Cu(nacnac)(PF3) (L = PF3, trifluorophosphine)", "BEB on Hartree–Fock's levels": 27.6, "BEB on G₀W₀'s levels": 32.7}, {"member": "Cu(nacnac)(PH3) (L = PH3, phosphine)", "BEB on Hartree–Fock's levels": 27.8, "BEB on G₀W₀'s levels": 33.3}, {"member": "Cu(nacnac)(NH3) (L = NH3, ammine)", "BEB on Hartree–Fock's levels": 27.6, "BEB on G₀W₀'s levels": 33.9}, {"member": "Cu(nacnac)(NCMe) (L = NCMe, acetonitrile)", "note": "Cu(nacnac)(NCMe) has 1 further Cu–C contact at a bonding distance (1.99 Å).", "BEB on Hartree–Fock's levels": 28.7, "BEB on G₀W₀'s levels": 34.2}, {"member": "Cu(nacnac)(OH2) (L = OH2, aqua)", "BEB on Hartree–Fock's levels": 26.6, "BEB on G₀W₀'s levels": 32.5}, {"member": "Cu(nacnac)(SMe2) (L = SMe2, dimethyl sulfide)", "BEB on Hartree–Fock's levels": 32.5, "BEB on G₀W₀'s levels": 39.2}], "agreement": {"BEB on G₀W₀'s levels against BEB on Hartree–Fock's levels": {"on_each_member's_sign": {"agree": 10, "disagree": 0}, "on_each_pair's_order": {"agree": 41, "disagree": 3, "too_close_to_tell": 1}, "mean_difference": 5.55, "mean_absolute_difference_as_percent_of_the_mean_size": 19.8, "mean_absolute_difference_in_changes_between_members_as_percent_of_their_mean_size": 36.5}}}, {"quantity": "the mean static electronic polarisability, in Å³", "methods_and_checks": ["ωB97M-V without its VV10 term, in PySCF, with all electrons in x2c-TZVPPall and diffuse functions. The polarisability is the electronic part alone, from the dipole in small static fields. The check that follows covers only the members that are marked as within it. On 16 measured polarisabilities (of hydrides, halides, three metallocenes and OsO4), ωB97M-V is off by a mean of 0.31 Å³ (3.6%), which passes the limit of 6% that was set beforehand, as do its trends."], "members": [{"member": "Cu(nacnac)(C2H4) (L = C2H4, ethylene)", "ωB97M-V": 23.9}, {"member": "Cu(nacnac)(CO) (L = CO, carbonyl)", "ωB97M-V": 22.4}, {"member": "Cu(nacnac)(N2) (L = N2, dinitrogen)", "ωB97M-V": 22.6}, {"member": "Cu(nacnac)(CNMe) (L = CNMe, methyl isocyanide)", "ωB97M-V": 25.9}, {"member": "Cu(nacnac)(PF3) (L = PF3, trifluorophosphine)", "ωB97M-V": 23.8}, {"member": "Cu(nacnac)(PH3) (L = PH3, phosphine)", "ωB97M-V": 24.5}, {"member": "Cu(nacnac)(NH3) (L = NH3, ammine)", "ωB97M-V": 22.0}, {"member": "Cu(nacnac)(NCMe) (L = NCMe, acetonitrile)", "note": "Cu(nacnac)(NCMe) has 1 further Cu–C contact at a bonding distance (1.99 Å).", "ωB97M-V": 24.7}, {"member": "Cu(nacnac)(OH2) (L = OH2, aqua)", "ωB97M-V": 21.4}, {"member": "Cu(nacnac)(SMe2) (L = SMe2, dimethyl sulfide)", "ωB97M-V": 27.4}]}]}